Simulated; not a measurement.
{"formula": "Sr2PdTiO6", "space_group": "I4/m", "property": "elastic stiffness", "method": {"name": "r²SCAN, from the stresses under small strains with the atoms relaxed, at 0 K", "program": "dft", "known_error": "In our tests of r²SCAN on semiconductors and insulators without moments, the bulk modulus was typically 6% from the measured one (167 crystals), and the shear modulus 4%, mostly too high (57)."}, "caution": "Some of these results are doubtful; see the notes after them.", "values": {"bulk_modulus_GPa": null, "shear_modulus_GPa": null, "young_modulus_GPa": null, "poisson_ratio": null, "elastically_stable": null, "elastic_constants_GPa": null, "density_g_per_cm3": 5.9}, "structure": {"cell": {"a": 5.511, "c": 7.886}, "sites": [["Sr", "4d", 0, 0.5, 0.25], ["Pd", "2a", 0, 0, 0], ["Ti", "2b", 0, 0, 0.5], ["O", "4e", 0, 0, 0.2524], ["O", "8h", 0.2202, 0.2856, 0]], "relaxed_in": "r²SCAN", "starting_structure": "a calculated one, made by putting other elements into a structure from the Materials Project or the Crystallography Open Database and relaxing it with the learned potential PET-OMat"}, "ground_state": {"method": "r²SCAN", "program": "dft", "energy_above_hull_meV_per_atom": 4, "magnetic_order": "none"}, "notes_on_the_results": {"notes": ["A strain of about 1% moves atoms by up to 0.24 Å, too far for the stresses to be taken as linear in it, so there are no reliable elastic constants. The crystal is very soft along that motion, or unstable. Atoms of the site O2, counting that element's sites in the structure's order, move furthest, one of them roughly along [10−2], under the strain ε₃ = −1%, ε₄ = −1.5%, ε₆ = −1.5% (x along a and y in the plane of a and b).", "A linear fit to the stresses all the same gives, in GPa, C₁₁ = 298, C₁₂ = 114, C₁₃ = 137, C₃₃ = 249, C₄₄ = 49.1, C₆₆ = 84.7, C₁₆ = −4.2 (atoms relaxed under strains of about 1%, x along a and y in the plane of a and b). Hill's mean of those gives a bulk modulus of 180 GPa and a shear modulus of 64.8 GPa. These numbers may be far off, and don't count as results.", "The remaining notes are on the crystal's structure and ground state.", "In our tests on compounds of Rh, Ir, Pd, Pt or Au with oxygen or a halogen, so narrow a gap in r²SCAN was typically 45 to 65% narrower than HSE06's, which may itself be too wide."]}, "run_times": {"this_property": ["r²SCAN relaxation in a fixed cell for the elastic constants, 4 runs (10 atoms, 144 k-points): from 9 s (4 steps) to 18 s (6 steps) on 16 vCPUs (AMD EPYC), summing to 53 s."]}}